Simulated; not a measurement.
{"formula": "Mn2SiO4", "space_group": "Pnma", "property": "sound speeds, the Debye temperature, and rough estimates of the thermal conductivity", "method": {"name": "Christoffel's equation for sound, starting from the crystal as relaxed in PBE+U (U = 3.9 eV on Mn)", "program": "dft", "run_in": "PBE+U", "by_quantity": ["Debye temperature, longitudinal speed of sound, transverse speed of sound: PBE+U, from the elastic constants"], "in_general": "The elastic constants, from strained cells in the ground state's own method, give the speeds and the Debye temperature. Cahill's model gives the conductivity of a glass, and Slack's formula a rough one for the crystal, with no scattering calculated and the anharmonicity guessed from Poisson's ratio. In our test on 51 measured crystals, with r²SCAN's elastic constants, Slack's was typically off by a factor of 2.6, either way. The ground state's own program gives the stresses. Our own scripts fit the elastic constants to them, and apply the published formulas."}, "values": {"longitudinal_sound_speed_of_a_polycrystal_in_km/s": 6.64, "shear_sound_speed_of_a_polycrystal_in_km/s": 3.42, "Debye_mean_of_the_sound_speeds_in_km/s": 3.8, "highest_sound_speed_in_any_direction_in_km/s": 7.54, "lowest_sound_speed_in_any_direction_in_km/s": 3.03, "acoustic_impedance_of_a_polycrystal_in_MRayl": 26.2, "Debye_temperature_from_the_elastic_constants_in_K": 493, "least_lattice_thermal_conductivity_at_300_K_by_Cahill's_model_in_W/(m_K)": 1.17, "lattice_thermal_conductivity_at_300_K_by_Slack's_formula_in_W/(m_K)": 2.4}, "structure": {"cell": {"a": 10.794, "b": 6.336, "c": 4.967}, "sites": [["Mn", "4a", 0, 0, 0], ["Mn", "4c", 0.2193, 0.25, 0.4885], ["Si", "4c", 0.4037, 0.25, 0.927], ["O", "4c", 0.0458, 0.25, 0.7096], ["O", "4c", 0.4057, 0.25, 0.2565], ["O", "8d", 0.1633, 0.5418, 0.287]], "relaxed_in": "PBE+U (U = 3.9 eV on Mn)", "starting_structure": "a measured one from the Crystallography Open Database"}, "notes_on_the_results": {"notes": ["Sound, from the elastic constants by the DFT code's PBE+U: in a polycrystal 6.64 km/s lengthwise and 3.42 in shear, from a bulk modulus of 113 GPa, a shear modulus of 46.1 GPa and a density of 3.95 g/cm³. Its acoustic impedance is 26.2 MRayl.", "The three waves' speeds in km/s are 6.10, 3.48 and 3.03 along a; 6.77, 3.42 and 3.03 along b; 7.54, 3.48 and 3.42 along c. Over all directions they range from 3.03 to 7.54.", "Debye temperature: 493 K, from a mean speed of 3.80 km/s, which is over the single crystal's directions and weights the slowest waves most.", "Cahill's model gives 1.17 W/(m K) at 300 K for the conductivity that its lattice would have as a glass, which is roughly the least that it could have.", "Slack's formula gives 2.4 W/(m K) at 300 K, for 28 atoms in the primitive cell and a Grüneisen parameter of 1.90, which is only guessed from Poisson's ratio, 0.32. No scattering of phonons was calculated."]}, "run_times": {"this_calculation": ["PBE+U relaxation in a fixed cell for the elastic constants, 7 runs (28 atoms, 60 k-points, spin-polarised): from 1.7 min (6 steps) to 3.2 min (9 steps) on 16 vCPUs, summing to 18 min."]}}